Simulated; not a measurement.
{"formula": "Ca2NBr", "space_group": "R-3m", "property": "dielectric response", "method": {"name": "r²SCAN perturbation theory, at 0 K", "program": "dft", "known_error": "In our tests against measurements, in r²SCAN, electronic permittivities of main-group and closed-shell compounds were typically 4% too high (65 crystals), and static ones under 20 were 4% off (85, mostly measured at room temperature)."}, "notes": ["The indices and the reflectance, at normal incidence, hold well below the gap and above the vibrations, and the polarisability is by Clausius and Mossotti's relation. A single permittivity is a mean over directions, and the single index and the reflectance follow from the mean electronic permittivity. The principal indices are listed lowest first, and the birefringence is their spread.", "Tensors have x along a and y in the plane of a and b, and a Born tensor is that of the atom at its site's listed position, with a row for each direction of the field.", "The listed frequencies are harmonic, at Γ and transverse, with each degenerate set given once. Stability away from Γ wasn't calculated.", "The remaining notes are on the crystal's structure and ground state.", "The gap in r²SCAN is typically 20 to 30% too narrow, by our tests."], "structure": {"cell": {"a": 3.701, "c": 20.581}, "sites": [["Ca", "6c", 0, 0, 0.2744], ["N", "3a", 0, 0, 0], ["Br", "3b", 0, 0, 0.5]], "relaxed_in": "r²SCAN", "starting_structure": "a calculated one from the Materials Project"}, "values": {"static_permittivity": 12.5, "electronic_permittivity": 4.56, "ionic_permittivity": 7.97, "refractive_index": 2.13, "principal_refractive_indices": [2.113, 2.146, 2.146], "birefringence": 0.033, "reflectance_below_the_gap": 0.131, "electronic_polarisability_Å3_per_formula_unit": 10.5, "static_permittivity_tensor": [[14.0, 0, 0], [0, 14.0, 0], [0, 0, 9.49]], "electronic_permittivity_tensor": [[4.6, 0, 0], [0, 4.6, 0], [0, 0, 4.46]], "born_charges_e": [{"site": "Ca", "mean": 2.19, "tensor": [[2.27, 0, 0], [0, 2.27, 0], [0, 0, 2.04]]}, {"site": "N", "mean": -3.03, "tensor": [[-3.37, 0, 0], [0, -3.37, 0], [0, 0, -2.36]]}, {"site": "Br", "mean": -1.35, "tensor": [[-1.16, 0, 0], [0, -1.16, 0], [0, 0, -1.73]]}], "infrared_active_frequencies_cm-1": [98, 151, 303, 418], "permittivity_that_each_adds": [1.69, 1.07, 4.6, 0.6], "other_optical_frequencies_cm-1": [176, 317], "highest_polar_longitudinal_frequency_cm-1": 501}, "ground_state": {"method": "r²SCAN", "program": "dft", "energy_above_hull_meV_per_atom": 0, "magnetic_order": "none"}, "notes_on_the_results": {"notes": ["Of the 7.97 that the ions add to the mean permittivity, 4.60 comes from the vibration at 303 cm⁻¹ (kinetic energy 86% N and 14% Ca), 1.69 from that at 98 cm⁻¹ (54% Br and 40% Ca) and 1.07 from that at 151 cm⁻¹ (53% Br and 44% Ca). The polar vibrations' mean frequency, weighted by what each adds and taken over inverse squares, is 170 cm⁻¹.", "The lowest optical vibration's kinetic energy is 54% Br and 40% Ca, and the highest one's 90% N.", "The structure's symmetry forbids piezoelectricity."]}, "run_times": {"this_property": ["r²SCAN DFPT Γ-point phonons, permittivity and Born charges with their ground state (4 atoms, 242 k-points, further k-points of its own for the field's response): 19 s on 4 vCPUs (AMD EPYC)."]}}